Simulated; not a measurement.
{"formula": "NaTlReF6", "space_group": "P-31c", "property": "band gap", "method": {"name": "HSE06, without phonons or spin–orbit coupling", "program": "dft", "known_error": "In our one test on a magnet of a 4d or 5d metal HSE06's gap was about 2 eV wider than the measured one, and in 44 magnetic insulators of 3d metals it missed by 0.7 eV on average."}, "notes": ["HSE06's band edges were sought on its k-mesh, at points where the ground state's bands lie at or near their edges, and where its own levels pointed to a narrower gap. So a place that symmetry doesn't fix is usually taken from those bands, and is only rough.", "Excitations within a partly filled d shell can absorb light far below this gap.", "Spin–orbit coupling, which is left out, may change this gap.", "Coordinates of k are in the reciprocal axes of the conventional cell.", "The remaining notes are on the crystal's structure and ground state.", "The magnetic orders were compared without spin–orbit coupling, which is strong on Re, and can change which is lowest.", "r²SCAN can choose the wrong magnetic order, or give one to a crystal that really has none."], "caution": "The crystal's structure or ground state is in some doubt; see the notes after the results.", "structure": {"cell": {"a": 5.766, "c": 11.521}, "sites": [["Na", "2c", "1/3", "2/3", 0.25], ["Tl", "2b", 0, 0, 0], ["Re", "2d", "2/3", "1/3", 0.25], ["F", "12i", 0.0437, 0.391, 0.655]], "relaxed_in": "r²SCAN", "starting_structure": "a calculated one from the Alexandria database"}, "values": {"band_gap_eV": 4.15, "gap_type": "indirect, but nearly direct", "valence_top_at": "near k = (0.64, −0.32, 0.04)", "conduction_bottom_at": "L", "least_direct_gap_eV": 4.16, "least_direct_gap_at": "near k = (0.64, −0.32, 0.04)", "band_gap_with_spin_orbit_eV": null}, "ground_state": {"method": "r²SCAN", "program": "dft", "energy_above_hull_meV_per_atom": 28, "band_gap_eV": 2.72, "band_gap_with_spin_orbit_eV": 2.28, "magnetic_order": "antiferromagnetic", "kind_of_order_is_decided_in_this_method": false}, "notes_on_the_results": {"notes": ["HSE06 with spin–orbit coupling isn't set up here for magnets. The change that the coupling makes in r²SCAN would leave a gap of 3.72 eV, but what it does to this partly filled shell there needn't hold in HSE06.", "The remaining notes are on the crystal's structure and ground state.", "The magnetic order is undecided, since the lowest states are too close to rank with confidence.", "The gap depends on the order: in r²SCAN and on the same k-points, another state, with a net moment of 3.0 μB per formula unit, has a gap that is 0.14 eV narrower."]}, "run_times": {"this_property": ["HSE06 single point with band energies (18 atoms, 32 k-points, bands at 1 k-point, spin-polarised): 1.7 min on 16 vCPUs (Intel Xeon)."]}}